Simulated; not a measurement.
{"series": "The ions of MoF₃₋ₙ(NH2)ₙ, in the gas", "what_changes": "the number of F ligands that NH2 replaces, n", "about": "These values are gathered from the members' own records, and the series may have further members that aren't given here. A pair of members is compared in the methods that have both. The methods disagree on it if two put it in opposite orders, each by more than any stated margin, and it's otherwise too close to tell if one is within that margin. Signs are counted likewise. A percentage is null where the mean size is within the margin. Agreement between methods doesn't show that they're right.", "quantities": [{"quantity": "the vertical ionisation energy, in eV", "methods_and_checks": ["Single points in PySCF, in a triple-zeta basis with diffuse functions (quadruple zeta for CCSD(T)), on ωB97X-D3(BJ) structures, with a shared spin–orbit shift and, unless the value is vertical, zero-point energy. A member may never have been made. The check that follows covers only the members that are marked as within it. On 24 measured vertical ionisation energies of transition metals' compounds (d⁰ and d¹⁰ halides and oxides, metallocenes and two carbonyls), ωB97M-V is off by a mean of 0.22 eV (2.3%), which passes the limit of 5% that was set beforehand, as do its trends."], "members": [{"member": "MoF3", "ωB97M-V": 9.95, "PBE0-D3(BJ)": 9.96, "r²SCAN-D4": 9.66, "B2GP-PLYP-D3(BJ)": 9.86, "CCSD(T)": 9.92}, {"member": "MoF2(NH2)", "ωB97M-V": 8.89, "PBE0-D3(BJ)": 8.89, "r²SCAN-D4": 8.63, "B2GP-PLYP-D3(BJ)": 8.79, "CCSD(T)": 8.85}, {"member": "Mo(NH2)3", "ωB97M-V": 8.08, "PBE0-D3(BJ)": 8.07, "r²SCAN-D4": 7.98, "B2GP-PLYP-D3(BJ)": 8.05, "CCSD(T)": 8.17}], "agreement": {"margin": 0.05, "all methods": {"on_each_member's_sign": {"agree": 3, "disagree": 0}, "on_each_pair's_order": {"agree": 3, "disagree": 0}}, "PBE0-D3(BJ) against ωB97M-V": {"on_each_member's_sign": {"agree": 3, "disagree": 0}, "on_each_pair's_order": {"agree": 3, "disagree": 0}, "mean_difference": 0.0, "mean_absolute_difference_as_percent_of_the_mean_size": 0.1, "mean_absolute_difference_in_changes_between_members_as_percent_of_their_mean_size": 1.1}, "r²SCAN-D4 against ωB97M-V": {"on_each_member's_sign": {"agree": 3, "disagree": 0}, "on_each_pair's_order": {"agree": 3, "disagree": 0}, "mean_difference": -0.217, "mean_absolute_difference_as_percent_of_the_mean_size": 2.4, "mean_absolute_difference_in_changes_between_members_as_percent_of_their_mean_size": 10.2}, "B2GP-PLYP-D3(BJ) against ωB97M-V": {"on_each_member's_sign": {"agree": 3, "disagree": 0}, "on_each_pair's_order": {"agree": 3, "disagree": 0}, "mean_difference": -0.0733, "mean_absolute_difference_as_percent_of_the_mean_size": 0.8, "mean_absolute_difference_in_changes_between_members_as_percent_of_their_mean_size": 3.7}, "CCSD(T) against ωB97M-V": {"on_each_member's_sign": {"agree": 3, "disagree": 0}, "on_each_pair's_order": {"agree": 3, "disagree": 0}, "mean_difference": 0.00667, "mean_absolute_difference_as_percent_of_the_mean_size": 0.6, "mean_absolute_difference_in_changes_between_members_as_percent_of_their_mean_size": 7.0}}}, {"quantity": "the adiabatic ionisation energy, in eV", "methods_and_checks": ["Single points in PySCF, in a triple-zeta basis with diffuse functions (quadruple zeta for CCSD(T)), on ωB97X-D3(BJ) structures, with a shared spin–orbit shift and, unless the value is vertical, zero-point energy. A member may never have been made. Each ion has the lowest form that any start reached. Other isomers weren't searched for, and may lie lower. The check that follows covers only the members that are marked as within it. On 23 measured adiabatic ionisation energies of transition metals' compounds (small oxides, carbonyls, Cp compounds and three monofluorides), ωB97M-V is off by a mean of 0.22 eV (2.9%), which passes the limit of 5% that was set beforehand, as do its trends."], "members": [{"member": "MoF3", "ωB97M-V": 9.54, "PBE0-D3(BJ)": 9.53, "r²SCAN-D4": 9.31, "B2GP-PLYP-D3(BJ)": 9.49, "CCSD(T)": 9.55}, {"member": "MoF2(NH2)", "ωB97M-V": 8.42, "PBE0-D3(BJ)": 8.38, "r²SCAN-D4": 8.21, "B2GP-PLYP-D3(BJ)": 8.4, "CCSD(T)": 8.41}, {"member": "Mo(NH2)3", "ωB97M-V": 6.74, "PBE0-D3(BJ)": 6.67, "r²SCAN-D4": 6.5, "B2GP-PLYP-D3(BJ)": 6.61, "CCSD(T)": 6.73}], "agreement": {"margin": 0.05, "all methods": {"on_each_member's_sign": {"agree": 3, "disagree": 0}, "on_each_pair's_order": {"agree": 3, "disagree": 0}}, "PBE0-D3(BJ) against ωB97M-V": {"on_each_member's_sign": {"agree": 3, "disagree": 0}, "on_each_pair's_order": {"agree": 3, "disagree": 0}, "mean_difference": -0.04, "mean_absolute_difference_as_percent_of_the_mean_size": 0.5, "mean_absolute_difference_in_changes_between_members_as_percent_of_their_mean_size": 2.1}, "r²SCAN-D4 against ωB97M-V": {"on_each_member's_sign": {"agree": 3, "disagree": 0}, "on_each_pair's_order": {"agree": 3, "disagree": 0}, "mean_difference": -0.227, "mean_absolute_difference_as_percent_of_the_mean_size": 2.8, "mean_absolute_difference_in_changes_between_members_as_percent_of_their_mean_size": 1.1}, "B2GP-PLYP-D3(BJ) against ωB97M-V": {"on_each_member's_sign": {"agree": 3, "disagree": 0}, "on_each_pair's_order": {"agree": 3, "disagree": 0}, "mean_difference": -0.0667, "mean_absolute_difference_as_percent_of_the_mean_size": 0.8, "mean_absolute_difference_in_changes_between_members_as_percent_of_their_mean_size": 3.9}, "CCSD(T) against ωB97M-V": {"on_each_member's_sign": {"agree": 3, "disagree": 0}, "on_each_pair's_order": {"agree": 3, "disagree": 0}, "mean_difference": -0.00333, "mean_absolute_difference_as_percent_of_the_mean_size": 0.1, "mean_absolute_difference_in_changes_between_members_as_percent_of_their_mean_size": 0.7}}}, {"quantity": "the adiabatic electron affinity, in eV", "methods_and_checks": ["Single points in PySCF, in a triple-zeta basis with diffuse functions (quadruple zeta for CCSD(T)), on ωB97X-D3(BJ) structures, with a shared spin–orbit shift and, unless the value is vertical, zero-point energy. A member may never have been made. Each ion has the lowest form that any start reached. Other isomers weren't searched for, and may lie lower. The check that follows covers only the members that are marked as within it. On 36 measured adiabatic electron affinities of transition metals' compounds (mostly oxides and carbonyls, with only two halides), ωB97M-V is off by a mean of 0.20 eV (9.8%), which passes the limit of 12% that was set beforehand, as do its trends."], "members": [{"member": "MoF3", "note": "The triplet of MoF3⁻ lies too close to its quintet to be sure of its spin.", "ωB97M-V": 1.19, "PBE0-D3(BJ)": 1.2, "r²SCAN-D4": 1.17, "B2GP-PLYP-D3(BJ)": 1.22, "CCSD(T)": 1.28}, {"member": "MoF2(NH2)", "note": "The quintet of MoF2(NH2)⁻ lies too close to its triplet to be sure of its spin. In the reference determinant of B2GP-PLYP-D3(BJ), MoF2(NH2)⁻ is a mixture of spins (⟨S²⟩ is 2.24, against 2.00 for a pure triplet), which makes B2GP-PLYP-D3(BJ) less sure.", "ωB97M-V": 0.76, "PBE0-D3(BJ)": 0.62, "r²SCAN-D4": 0.65, "B2GP-PLYP-D3(BJ)": 0.75, "CCSD(T)": 0.83}, {"member": "Mo(NH2)3", "note": "In the reference determinant of CCSD(T), Mo(NH2)3⁻ is a mixture of spins (⟨S²⟩ is 2.49, against 2.00 for a pure triplet), which makes CCSD(T) and B2GP-PLYP-D3(BJ) less sure.", "ωB97M-V": 0.27, "PBE0-D3(BJ)": 0.19, "r²SCAN-D4": 0.25, "B2GP-PLYP-D3(BJ)": 0.15, "CCSD(T)": 0.38}], "agreement": {"margin": 0.05, "all methods": {"on_each_member's_sign": {"agree": 3, "disagree": 0}, "on_each_pair's_order": {"agree": 3, "disagree": 0}}, "PBE0-D3(BJ) against ωB97M-V": {"on_each_member's_sign": {"agree": 3, "disagree": 0}, "on_each_pair's_order": {"agree": 3, "disagree": 0}, "mean_difference": -0.07, "mean_absolute_difference_as_percent_of_the_mean_size": 10.4, "mean_absolute_difference_in_changes_between_members_as_percent_of_their_mean_size": 16.3}, "r²SCAN-D4 against ωB97M-V": {"on_each_member's_sign": {"agree": 3, "disagree": 0}, "on_each_pair's_order": {"agree": 3, "disagree": 0}, "mean_difference": -0.05, "mean_absolute_difference_as_percent_of_the_mean_size": 6.8, "mean_absolute_difference_in_changes_between_members_as_percent_of_their_mean_size": 9.8}, "B2GP-PLYP-D3(BJ) against ωB97M-V": {"on_each_member's_sign": {"agree": 3, "disagree": 0}, "on_each_pair's_order": {"agree": 3, "disagree": 0}, "mean_difference": -0.0333, "mean_absolute_difference_as_percent_of_the_mean_size": 7.2, "mean_absolute_difference_in_changes_between_members_as_percent_of_their_mean_size": 16.3}, "CCSD(T) against ωB97M-V": {"on_each_member's_sign": {"agree": 3, "disagree": 0}, "on_each_pair's_order": {"agree": 3, "disagree": 0}, "mean_difference": 0.09, "mean_absolute_difference_as_percent_of_the_mean_size": 12.2, "mean_absolute_difference_in_changes_between_members_as_percent_of_their_mean_size": 4.3}}}, {"quantity": "the peak of the total cross section for ionisation by electrons, in Å²", "methods_and_checks": ["The binary-encounter-Bethe (BEB) model, on PySCF's Hartree–Fock orbitals with its threshold moved to DFT's ionisation energy, or on G₀W₀'s levels from ωB97X-D3(BJ). Both have core potentials beyond Ne. On 1 measured peak cross section of a transition metal's compound, BEB on Hartree–Fock's levels is off by 0.30 Å² (2.0%), but that is too few to judge."], "members": [{"member": "MoF3", "BEB on Hartree–Fock's levels": 6.95, "BEB on G₀W₀'s levels": 8.33}, {"member": "MoF2(NH2)", "BEB on Hartree–Fock's levels": 8.55, "BEB on G₀W₀'s levels": 10.3}, {"member": "Mo(NH2)3", "BEB on Hartree–Fock's levels": 13.0, "BEB on G₀W₀'s levels": 15.5}], "agreement": {"BEB on G₀W₀'s levels against BEB on Hartree–Fock's levels": {"on_each_member's_sign": {"agree": 3, "disagree": 0}, "on_each_pair's_order": {"agree": 3, "disagree": 0}, "mean_difference": 1.88, "mean_absolute_difference_as_percent_of_the_mean_size": 19.8, "mean_absolute_difference_in_changes_between_members_as_percent_of_their_mean_size": 18.5}}}, {"quantity": "the mean static electronic polarisability, in Å³", "methods_and_checks": ["ωB97M-V without its VV10 term, in PySCF, with all electrons in x2c-TZVPPall and diffuse functions. The polarisability is the electronic part alone, from the dipole in small static fields. The check that follows covers only the members that are marked as within it. On 16 measured polarisabilities (of hydrides, halides, three metallocenes and OsO4), ωB97M-V is off by a mean of 0.31 Å³ (3.6%), which passes the limit of 6% that was set beforehand, as do its trends."], "members": [{"member": "MoF3", "ωB97M-V": 5.41}, {"member": "MoF2(NH2)", "ωB97M-V": 7.15}, {"member": "Mo(NH2)3", "ωB97M-V": 11.0}]}]}